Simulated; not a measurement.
{"material": "amorphous Sn₅₄Al₂₄Zn₂₂ oxide", "family": "amorphous oxide semiconductors", "design": {"base": "Sn", "second": "Al", "second_percent": 24, "third": "Zn", "third_percent": 22, "fourth": null, "fourth_percent": 0}, "nominal_atomic_percent": {"Al": 9.02, "O": 62.41, "Sn": 20.3, "Zn": 8.27}, "method": "One cell of this glass, which learned potentials quenched from the melt and DFT then relaxed. One cell's values scatter about the glass's. Springs kept the hot anions from pairing. So fast a quench leaves more disorder than a real glass has, and the composition may really crystallise or unmix. VASP then calculated the cells in r²SCAN+rVV10 at one k-point, without spin. A cell counts as relaxed if no force is over 0.15 eV/Å. A learned potential proposes how the ions follow a strain or a field, and directions in which it slides are pinned. That can leave one cell's modulus a fifth too high. The moduli are Voigt's averages, an upper bound. Neighbours are counted within 1.32 times the cation's usual distance to its three nearest anions, and their means are over the cations. The mean bond length averages each kind of bond's median. The formation energy is from the elements' crystals and molecules, whose runs had their own cutoff and k-meshes, with no correction. The electrons' responses are plain r²SCAN's. The spectrum is of independent electrons on a finer mesh, with the empty bands raised by HSE06's shift. Tauc's line is fitted where α is 30,000 to 200,000 per cm, and no gap is given where it ends well below the cells' lowest transitions. The index is at 633 nm, from ε∞ in a finite field, with that spectrum's dispersion.", "check_against_measurements": {"summary": "Against measurements on dense films and bulk glasses of oxides and oxynitrides, this method's mean error, and its root-mean-square error in a change, were: density 1% low and 5% (45 cases); Young's modulus 18% low and 21% (29 cases); index 1% high and 3% (34 cases); dielectric constant κ 3% low and 37% (76 cases); Tauc gap 13% low and 23% (31 cases, and 1 with no value). Over amorphous materials of all sorts, they were 1% high and 2% for 50 bond lengths, and 1% high and 13% for 53 coordination numbers. No formation energy or thermal conductivity was compared.", "properties": {"density": {"bar": "met", "least_change_taken_as_resolved": "12%"}, "Young's modulus": {"bar": "missed, with an error in a change of 21% (23% among films), against a bar of 11% and 64% for predicting no change", "least_change_taken_as_resolved": "26%"}, "refractive index": {"bar": "missed, with an error in a change of 4.1% among films, against a bar of 3.5% and 19% for predicting no change", "least_change_taken_as_resolved": "7%"}, "dielectric constant κ": {"bar": "missed, with an error in a change of 37% (45% among films), against a bar of 15% and 90% for predicting no change", "least_change_taken_as_resolved": "57%"}, "mean bond length": {"bar": "missed, with an error in a change of 2.7% among films, against a bar of 2% and 22% for predicting no change", "least_change_taken_as_resolved": "4%"}, "mean coordination number": {"bar": "missed, with an error in a change of 13% (15% among films), against a bar of 10% and 69% for predicting no change", "least_change_taken_as_resolved": "17%"}}}, "atoms_in_the_cell": {"Al": 8, "O": 61, "Sn": 20, "Zn": 9}, "density_g_per_cm3": 5.697, "youngs_modulus_gpa": 120.423, "mean_coordination": 5.135, "mean_bond_length_angstrom": 1.992, "formation_energy_ev_per_atom": -2.006, "bulk_modulus_gpa": 109.813, "shear_modulus_gpa": 45.711, "failures": [], "structure_from_the_learned_potential": {"cubic_cell_side_angstrom": 10.675, "positions_angstrom": {"Al": [[7.385, 4.877, 7.703], [5.794, 5.566, 10.565], [10.197, 7.333, 1.166], [6.574, 10.318, 2.642], [10.4, 4.583, 2.494], [0.498, 9.563, 2.341], [2.348, 10.514, 9.608], [3.241, 6.422, 5.418]], "O": [[9.142, 6.166, 4.791], [3.434, 2.935, 2.557], [5.405, 1.533, 6.027], [2.879, 5.916, 3.574], [1.225, 6.386, 8.457], [0.266, 9.698, 4.122], [8.738, 3.717, 3.084], [4.648, 7.398, 4.892], [6.318, 10.012, 0.947], [0.569, 0.171, 6.374], [4.637, 5.509, 1.577], [7.023, 6.123, 6.268], [3.66, 10.183, 0.136], [6.189, 1.014, 8.649], [7.948, 0.487, 3.453], [3.332, 4.636, 5.644], [0.719, 9.904, 10.13], [3.301, 7.174, 10.443], [10.287, 0.293, 1.648], [8.34, 1.721, 0.607], [6.378, 7.203, 0.445], [5.561, 8.759, 8.988], [7.749, 8.098, 7.835], [9.112, 5.62, 7.681], [5.848, 3.762, 3.941], [10.407, 8.459, 7.297], [1.417, 5.005, 1.4], [4.498, 4.721, 9.741], [4.924, 0.116, 3.272], [3.073, 10.081, 5.539], [2.367, 9.043, 8.463], [1.808, 7.373, 5.61], [3.927, 6.596, 7.305], [5.332, 1.839, 1.191], [0.065, 2.927, 1.829], [2.448, 2.224, 5.065], [10.235, 1.555, 4.365], [6.655, 5.993, 8.918], [0.031, 1.903, 9.48], [5.956, 3.929, 7.105], [1.121, 7.97, 1.664], [8.309, 10.048, 9.621], [2.303, 1.579, 0.274], [0.503, 4.357, 4.078], [9.388, 8.648, 2.119], [9.733, 7.38, 10.197], [9.584, 6.088, 2.168], [0.323, 3.394, 7.02], [8.604, 8.704, 5.14], [1.896, 4.013, 9.163], [6.758, 4.268, 0.668], [6.564, 8.762, 3.473], [8.161, 0.499, 6.732], [10.086, 4.365, 10.292], [5.774, 9.253, 6.496], [2.653, 0.994, 8.28], [8.221, 3.399, 5.824], [4.072, 8.128, 2.112], [7.0, 6.136, 3.205], [7.999, 3.364, 8.531], [2.094, 10.636, 2.688]], "Sn": [[5.32, 3.671, 1.998], [7.038, 9.966, 8.06], [7.566, 4.72, 4.478], [9.049, 7.237, 6.511], [4.847, 9.361, 4.708], [2.414, 3.958, 3.988], [3.064, 5.741, 8.968], [8.378, 7.548, 3.411], [7.019, 2.227, 7.146], [4.921, 8.61, 0.277], [9.346, 10.556, 5.183], [0.052, 4.739, 8.441], [1.128, 3.19, 0.153], [2.716, 6.602, 1.67], [5.771, 7.322, 7.428], [9.798, 0.397, 10.368], [1.59, 0.57, 4.554], [9.196, 1.802, 2.521], [3.572, 0.923, 1.683], [1.604, 8.961, 6.668]], "Zn": [[0.517, 8.15, 9.168], [4.797, 3.413, 5.663], [1.008, 1.777, 7.722], [10.139, 3.335, 5.352], [6.566, 0.991, 10.587], [8.324, 3.551, 10.437], [4.021, 0.999, 7.106], [5.277, 6.886, 3.015], [7.878, 7.502, 9.858]]}}, "structure_relaxed_by_dft": {"cubic_cell_side_angstrom": 10.659, "positions_angstrom": {"Al": [[7.363, 4.877, 7.712], [5.787, 5.563, 10.541], [10.181, 7.317, 1.163], [6.566, 10.309, 2.637], [10.383, 4.578, 2.493], [0.498, 9.541, 2.347], [2.35, 10.524, 9.594], [3.236, 6.418, 5.408]], "O": [[9.136, 6.149, 4.785], [3.407, 2.932, 2.531], [5.403, 1.521, 5.997], [2.881, 5.91, 3.573], [1.216, 6.378, 8.425], [0.263, 9.668, 4.127], [8.72, 3.711, 3.072], [4.655, 7.378, 4.893], [6.311, 9.991, 0.946], [0.567, 0.175, 6.369], [4.615, 5.493, 1.562], [7.012, 6.109, 6.256], [3.652, 10.166, 0.14], [6.199, 1.016, 8.637], [7.936, 0.488, 3.455], [3.316, 4.635, 5.645], [0.721, 9.898, 10.104], [3.291, 7.156, 10.421], [10.276, 0.289, 1.657], [8.327, 1.714, 0.614], [6.363, 7.196, 0.46], [5.555, 8.745, 8.976], [7.743, 8.088, 7.813], [9.094, 5.594, 7.654], [5.819, 3.758, 3.927], [10.396, 8.445, 7.283], [1.412, 4.998, 1.413], [4.492, 4.709, 9.711], [4.911, 0.115, 3.258], [3.084, 10.084, 5.534], [2.387, 9.038, 8.448], [1.813, 7.397, 5.562], [3.913, 6.595, 7.283], [5.33, 1.829, 1.199], [0.088, 2.914, 1.852], [2.453, 2.221, 5.056], [10.232, 1.552, 4.358], [6.635, 5.997, 8.909], [0.028, 1.903, 9.473], [5.948, 3.928, 7.089], [1.121, 7.96, 1.66], [8.305, 10.012, 9.602], [2.296, 1.557, 0.267], [0.5, 4.354, 4.079], [9.379, 8.637, 2.116], [9.719, 7.357, 10.177], [9.568, 6.082, 2.175], [0.335, 3.406, 7.017], [8.588, 8.69, 5.136], [1.892, 4.011, 9.169], [6.742, 4.264, 0.67], [6.558, 8.756, 3.477], [8.147, 0.497, 6.717], [10.069, 4.359, 10.303], [5.758, 9.247, 6.481], [2.665, 1.008, 8.261], [8.199, 3.345, 5.784], [4.061, 8.12, 2.12], [6.993, 6.122, 3.199], [8.0, 3.36, 8.51], [2.088, 10.62, 2.694]], "Sn": [[5.302, 3.663, 1.986], [7.026, 9.951, 8.04], [7.544, 4.704, 4.478], [9.042, 7.223, 6.5], [4.843, 9.339, 4.688], [2.407, 3.954, 3.976], [3.056, 5.73, 8.941], [8.366, 7.536, 3.41], [7.001, 2.223, 7.131], [4.909, 8.599, 0.278], [9.327, 10.541, 5.178], [0.038, 4.731, 8.45], [1.133, 3.179, 0.167], [2.711, 6.594, 1.671], [5.761, 7.313, 7.406], [9.781, 0.393, 10.36], [1.579, 0.573, 4.552], [9.188, 1.8, 2.523], [3.567, 0.916, 1.686], [1.603, 8.954, 6.664]], "Zn": [[0.529, 8.142, 9.164], [4.77, 3.396, 5.661], [1.012, 1.781, 7.712], [10.121, 3.331, 5.362], [6.557, 0.987, 10.567], [8.301, 3.548, 10.424], [3.986, 0.923, 7.019], [5.272, 6.86, 3.005], [7.862, 7.554, 9.859]]}}, "run_times": ["melt and quench on the learned potential PET-MAD-S 1.6 (with VASP's single points, to correct its pressure), 6 runs (96 to 101 atoms): 2,235 to 5,831 s each on 16 vCPUs (AMD EPYC, Intel Xeon).", "r²SCAN+rVV10 relaxation in VASP, 6 runs (96 to 101 atoms): 445 to 3,264 s each on 16 vCPUs (AMD EPYC, Intel Xeon).", "r²SCAN response to a field in VASP, 4 runs (96 to 101 atoms): 1,523 to 2,821 s each on 16 vCPUs (AMD EPYC).", "r²SCAN+rVV10 force constants in VASP, 4 runs (96 to 101 atoms): 1,140 to 2,075 s each on 16 vCPUs (AMD EPYC).", "r²SCAN+rVV10 elastic constants in VASP, 6 runs (96 to 101 atoms): 1,883 to 3,236 s each on 16 vCPUs (AMD EPYC, Intel Xeon).", "HSE06 levels in VASP, 4 runs (96 to 101 atoms): 248 to 324 s each on 16 vCPUs (AMD EPYC, Intel Xeon).", "r²SCAN optical spectrum in VASP, 4 runs (96 to 101 atoms): 1,340 to 1,977 s each on 16 vCPUs (AMD EPYC, Intel Xeon)."]}